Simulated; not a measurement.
{"formula": "MnCo3Al2", "space_group": "P4/mmm", "property": "Raman spectrum", "method": {"name": "harmonic modes at Γ, from force constants by displacements in r²SCAN", "program": "The DFT code, with our own scripts for the modes and their symmetries", "known_error": "In our tests on 8 metals, half of 23 measured Raman lines were met within 2.1%, but three were 13 to 15% off."}, "notes": ["The lines' areas aren't calculated.", "Scattering by magnons is left out.", "The k-points can move a metal's low modes far: in our tests a denser mesh raised one by half in one metal, and made a large imaginary one real in another.", "The remaining notes are on the crystal's structure and ground state.", "r²SCAN puts the magnetic metals Cr, Fe and Co too low in energy beside many of their compounds, so one that has been made can seem unstable, most of all where that element is among its competing phases.", "r²SCAN can give a metal moments that are too large, or that the real one lacks, and can choose the wrong order."], "caution": "Some of these results are doubtful; see the notes after them.", "structure": {"cell": {"a": 2.855, "c": 8.466}, "sites": [["Mn", "1a", 0, 0, 0], ["Co", "1d", 0.5, 0.5, 0.5], ["Co", "2h", 0.5, 0.5, 0.168], ["Al", "2g", 0, 0, 0.3308]], "relaxed_in": "r²SCAN", "starting_structure": "a calculated one from the Alexandria database"}, "values": {"lines_allowed_by_symmetry": 4, "strongest_line_cm-1": null, "strongest_line_percent_of_area": null, "strongest_line_efficiency_1e-9_per_cm_per_sr": null, "total_efficiency_1e-9_per_cm_per_sr": null, "lines": [{"frequency_cm-1": 177, "symmetry": "Eg", "kinetic_energy_and_motion": "Co 78%, Al 22%"}, {"frequency_cm-1": 215, "symmetry": "A1g", "kinetic_energy_and_motion": "Co 93%"}, {"frequency_cm-1": 324, "symmetry": "Eg", "kinetic_energy_and_motion": "Al 78%, Co 22%"}, {"frequency_cm-1": 394, "symmetry": "A1g", "kinetic_energy_and_motion": "Al 93%"}], "optical_modes_by_where_symmetry_allows_them": {"Raman": "2A1g + 2Eg", "infrared": "3A2u + 3Eu"}}, "ground_state": {"method": "r²SCAN", "program": "dft", "energy_above_hull_meV_per_atom": 28, "magnetic_order": "antiferromagnetic"}, "notes_on_the_results": {"notes": ["In r²SCAN the crystal has no gap, so any laser would be in resonance.", "A separate calculation of its harmonic spectrum, by frozen waves, found no imaginary mode at its own wavevectors.", "The remaining notes are on the crystal's structure and ground state.", "Another structure of this formula, one built by analogy with a form of ScCo₃Al₂, in space group P-3m1, lies 22 meV per atom below the crystal."]}, "run_times": {"this_property": ["r²SCAN finite-difference Γ-point phonons with their ground state (12 atoms, 576 k-points, spin-polarised): 21 min on 16 vCPUs (Intel Xeon)."]}}